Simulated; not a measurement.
{"series": "X–H + H in a bond of the channel → bare X + H₂, in a cell of charge +1 (X is the site's own atom), at the dangling bond that H111 leaves in a stack of SiO₂ on Si(001) (model 3), and in stacks of the same bonding, by the channel's share of Ge", "what_changes": "the channel's share of Ge", "about": "These values are gathered from the members' own records, and the series may have further members that aren't given here. A pair of members is compared in the methods that have both. The methods disagree on it if two put it in opposite orders, each by more than any stated margin, and it's otherwise too close to tell if one is within that margin. Signs are counted likewise. A percentage is null where the mean size is within the margin. Agreement between methods doesn't show that they're right.", "quantities": [{"quantity": "the barrier from the start, in eV", "methods_and_checks": [{"for": ["0%: a dangling bond on Si, backed by two Si and one O, with Si"], "about": "Plane-wave PAW DFT, with waves that fade out about a cutoff of 510 eV and end at 561, the one k-point (¼, ¼, ¼) and 0.01 eV of Gaussian smearing. A learned potential proposed each route, and r²SCAN and HSE06 each relaxed its ends and its elastic band, unless a member's note says otherwise. The other hybrids are single points on HSE06's path, and the other functionals on r²SCAN's. Each member has its own lowest route, so the partner atoms can differ, as well as what the series changes. A route has a start and an end. Each is this route's own local minimum, with the reactants or the products side by side, and their lowest form can lie well under it. A site alone was relaxed once from the clean stack's structure, with no search for lower forms. Against 10 measured activation energies of H₂'s reaction with dangling bonds and of the H's loss, with zero-point terms, HSE06 was 0.35 eV off on average (16% of their size). That missed our marks, but beat predicting no change between like cases. The others' mean misses were: HISS 0.36 eV (17%), r²SCAN 0.39 eV (18%). At the Si and Ge of a channel, its barriers counted from H₂ in the gas were on average 0.33 eV too low (21%), and its energies to free an H atom 0.48 eV too high (18%). Some of the measured barriers count from H₂ dissolved in the oxide, which could move that first error by 0.1 eV (6%) either way. Those are all in Si, SiGe, SiC or SiO₂, and no other material's, passivant's or step's energy was checked. For SiO₂ on Si(001) (model 3), the HSE06 barrier for holes from Si into amorphous SiO₂, as a mean over its interfaces, is 0.69 eV (15%) under the median of 4 laboratories' measurements. For SiO₂ on Si(001) (model 3), the HSE06 barrier for electrons from the valence edge of Si into amorphous SiO₂, as a mean over its interfaces, is 0.55 eV (13%) under the median of 2 laboratories' measurements. On SiO₂ on Si(001) (model 3): The disorder of so small a cell leaves a built-in field of about 0.5 V/nm in the film, in HSE06, which shifts its levels with depth."}, {"for": ["25%: a dangling bond on Si, backed by two Si and one O, with Si₀.₇₅Ge₀.₂₅"], "about": "Plane-wave PAW DFT, with waves that fade out about a cutoff of 510 eV and end at 561, the one k-point (¼, ¼, ¼) and 0.01 eV of Gaussian smearing. A learned potential proposed each route, and r²SCAN and HSE06 each relaxed its ends and its elastic band, unless a member's note says otherwise. The other hybrids are single points on HSE06's path, and the other functionals on r²SCAN's. Each member has its own lowest route, so the partner atoms can differ, as well as what the series changes. A route has a start and an end. Each is this route's own local minimum, with the reactants or the products side by side, and their lowest form can lie well under it. A site alone was relaxed once from the clean stack's structure, with no search for lower forms. Against 10 measured activation energies of H₂'s reaction with dangling bonds and of the H's loss, with zero-point terms, HSE06 was 0.35 eV off on average (16% of their size). That missed our marks, but beat predicting no change between like cases. The others' mean misses were: HISS 0.36 eV (17%), r²SCAN 0.39 eV (18%). At the Si and Ge of a channel, its barriers counted from H₂ in the gas were on average 0.33 eV too low (21%), and its energies to free an H atom 0.48 eV too high (18%). Some of the measured barriers count from H₂ dissolved in the oxide, which could move that first error by 0.1 eV (6%) either way. Those are all in Si, SiGe, SiC or SiO₂, and no other material's, passivant's or step's energy was checked. On SiO₂ on strained Si₀.₇₅Ge₀.₂₅(001): The disorder of so small a cell leaves a built-in field of about 0.5 V/nm in the film, in HSE06, which shifts its levels with depth. The alloy's order has two planes of pure Si and two of half Ge in turn, which a trend with depth will follow. The three planes beside interface 2 have no Ge."}], "members": [{"member": "0%: a dangling bond on Si, backed by two Si and one O, with Si", "note": "In HSE06 and r²SCAN the end's H₂ is stretched, so it is bound to the site and not free.", "HSE06": 1.1, "HISS": 1.35, "r²SCAN": 1.0}, {"member": "25%: a dangling bond on Si, backed by two Si and one O, with Si₀.₇₅Ge₀.₂₅", "note": "In HSE06 and r²SCAN the end's H₂ is stretched, so it is bound to the site and not free.", "HSE06": 1.1, "HISS": 1.36, "r²SCAN": 0.99}], "agreement": {"margin": 0.05, "all methods": {"on_each_member's_sign": {"agree": 2, "disagree": 0}, "on_each_pair's_order": {"agree": 0, "disagree": 0, "too_close_to_tell": 1}}, "HISS against HSE06": {"on_each_member's_sign": {"agree": 2, "disagree": 0}, "on_each_pair's_order": {"agree": 0, "disagree": 0, "too_close_to_tell": 1}, "mean_difference": 0.255, "mean_absolute_difference_as_percent_of_the_mean_size": 23.2, "mean_absolute_difference_in_changes_between_members_as_percent_of_their_mean_size": null}, "r²SCAN against HSE06": {"on_each_member's_sign": {"agree": 2, "disagree": 0}, "on_each_pair's_order": {"agree": 0, "disagree": 0, "too_close_to_tell": 1}, "mean_difference": -0.105, "mean_absolute_difference_as_percent_of_the_mean_size": 9.5, "mean_absolute_difference_in_changes_between_members_as_percent_of_their_mean_size": null}}}, {"quantity": "the reverse barrier, in eV", "methods_and_checks": [{"for": ["0%: a dangling bond on Si, backed by two Si and one O, with Si"], "about": "Plane-wave PAW DFT, with waves that fade out about a cutoff of 510 eV and end at 561, the one k-point (¼, ¼, ¼) and 0.01 eV of Gaussian smearing. A learned potential proposed each route, and r²SCAN and HSE06 each relaxed its ends and its elastic band, unless a member's note says otherwise. The other hybrids are single points on HSE06's path, and the other functionals on r²SCAN's. Each member has its own lowest route, so the partner atoms can differ, as well as what the series changes. A route has a start and an end. Each is this route's own local minimum, with the reactants or the products side by side, and their lowest form can lie well under it. A site alone was relaxed once from the clean stack's structure, with no search for lower forms. Against 10 measured activation energies of H₂'s reaction with dangling bonds and of the H's loss, with zero-point terms, HSE06 was 0.35 eV off on average (16% of their size). That missed our marks, but beat predicting no change between like cases. The others' mean misses were: HISS 0.36 eV (17%), r²SCAN 0.39 eV (18%). At the Si and Ge of a channel, its barriers counted from H₂ in the gas were on average 0.33 eV too low (21%), and its energies to free an H atom 0.48 eV too high (18%). Some of the measured barriers count from H₂ dissolved in the oxide, which could move that first error by 0.1 eV (6%) either way. Those are all in Si, SiGe, SiC or SiO₂, and no other material's, passivant's or step's energy was checked. For SiO₂ on Si(001) (model 3), the HSE06 barrier for holes from Si into amorphous SiO₂, as a mean over its interfaces, is 0.69 eV (15%) under the median of 4 laboratories' measurements. For SiO₂ on Si(001) (model 3), the HSE06 barrier for electrons from the valence edge of Si into amorphous SiO₂, as a mean over its interfaces, is 0.55 eV (13%) under the median of 2 laboratories' measurements. On SiO₂ on Si(001) (model 3): The disorder of so small a cell leaves a built-in field of about 0.5 V/nm in the film, in HSE06, which shifts its levels with depth."}, {"for": ["25%: a dangling bond on Si, backed by two Si and one O, with Si₀.₇₅Ge₀.₂₅"], "about": "Plane-wave PAW DFT, with waves that fade out about a cutoff of 510 eV and end at 561, the one k-point (¼, ¼, ¼) and 0.01 eV of Gaussian smearing. A learned potential proposed each route, and r²SCAN and HSE06 each relaxed its ends and its elastic band, unless a member's note says otherwise. The other hybrids are single points on HSE06's path, and the other functionals on r²SCAN's. Each member has its own lowest route, so the partner atoms can differ, as well as what the series changes. A route has a start and an end. Each is this route's own local minimum, with the reactants or the products side by side, and their lowest form can lie well under it. A site alone was relaxed once from the clean stack's structure, with no search for lower forms. Against 10 measured activation energies of H₂'s reaction with dangling bonds and of the H's loss, with zero-point terms, HSE06 was 0.35 eV off on average (16% of their size). That missed our marks, but beat predicting no change between like cases. The others' mean misses were: HISS 0.36 eV (17%), r²SCAN 0.39 eV (18%). At the Si and Ge of a channel, its barriers counted from H₂ in the gas were on average 0.33 eV too low (21%), and its energies to free an H atom 0.48 eV too high (18%). Some of the measured barriers count from H₂ dissolved in the oxide, which could move that first error by 0.1 eV (6%) either way. Those are all in Si, SiGe, SiC or SiO₂, and no other material's, passivant's or step's energy was checked. On SiO₂ on strained Si₀.₇₅Ge₀.₂₅(001): The disorder of so small a cell leaves a built-in field of about 0.5 V/nm in the film, in HSE06, which shifts its levels with depth. The alloy's order has two planes of pure Si and two of half Ge in turn, which a trend with depth will follow. The three planes beside interface 2 have no Ge."}], "members": [{"member": "0%: a dangling bond on Si, backed by two Si and one O, with Si", "note": "In HSE06 and r²SCAN the end's H₂ is stretched, so it is bound to the site and not free.", "HSE06": 0.73, "HISS": 0.9, "r²SCAN": 0.57}, {"member": "25%: a dangling bond on Si, backed by two Si and one O, with Si₀.₇₅Ge₀.₂₅", "note": "In HSE06 and r²SCAN the end's H₂ is stretched, so it is bound to the site and not free.", "HSE06": 0.73, "HISS": 0.91, "r²SCAN": 0.57}], "agreement": {"margin": 0.05, "all methods": {"on_each_member's_sign": {"agree": 2, "disagree": 0}, "on_each_pair's_order": {"agree": 0, "disagree": 0, "too_close_to_tell": 1}}, "HISS against HSE06": {"on_each_member's_sign": {"agree": 2, "disagree": 0}, "on_each_pair's_order": {"agree": 0, "disagree": 0, "too_close_to_tell": 1}, "mean_difference": 0.175, "mean_absolute_difference_as_percent_of_the_mean_size": 24.0, "mean_absolute_difference_in_changes_between_members_as_percent_of_their_mean_size": null}, "r²SCAN against HSE06": {"on_each_member's_sign": {"agree": 2, "disagree": 0}, "on_each_pair's_order": {"agree": 0, "disagree": 0, "too_close_to_tell": 1}, "mean_difference": -0.16, "mean_absolute_difference_as_percent_of_the_mean_size": 21.9, "mean_absolute_difference_in_changes_between_members_as_percent_of_their_mean_size": null}}}, {"quantity": "the reaction energy, in eV", "methods_and_checks": [{"for": ["0%: a dangling bond on Si, backed by two Si and one O, with Si"], "about": "Plane-wave PAW DFT, with waves that fade out about a cutoff of 510 eV and end at 561, the one k-point (¼, ¼, ¼) and 0.01 eV of Gaussian smearing. A learned potential proposed each route, and r²SCAN and HSE06 each relaxed its ends and its elastic band, unless a member's note says otherwise. The other hybrids are single points on HSE06's path, and the other functionals on r²SCAN's. Each member has its own lowest route, so the partner atoms can differ, as well as what the series changes. A route has a start and an end. Each is this route's own local minimum, with the reactants or the products side by side, and their lowest form can lie well under it. A site alone was relaxed once from the clean stack's structure, with no search for lower forms. Against 10 measured activation energies of H₂'s reaction with dangling bonds and of the H's loss, with zero-point terms, HSE06 was 0.35 eV off on average (16% of their size). That missed our marks, but beat predicting no change between like cases. The others' mean misses were: HISS 0.36 eV (17%), r²SCAN 0.39 eV (18%). At the Si and Ge of a channel, its barriers counted from H₂ in the gas were on average 0.33 eV too low (21%), and its energies to free an H atom 0.48 eV too high (18%). Some of the measured barriers count from H₂ dissolved in the oxide, which could move that first error by 0.1 eV (6%) either way. Those are all in Si, SiGe, SiC or SiO₂, and no other material's, passivant's or step's energy was checked. For SiO₂ on Si(001) (model 3), the HSE06 barrier for holes from Si into amorphous SiO₂, as a mean over its interfaces, is 0.69 eV (15%) under the median of 4 laboratories' measurements. For SiO₂ on Si(001) (model 3), the HSE06 barrier for electrons from the valence edge of Si into amorphous SiO₂, as a mean over its interfaces, is 0.55 eV (13%) under the median of 2 laboratories' measurements. On SiO₂ on Si(001) (model 3): The disorder of so small a cell leaves a built-in field of about 0.5 V/nm in the film, in HSE06, which shifts its levels with depth."}, {"for": ["25%: a dangling bond on Si, backed by two Si and one O, with Si₀.₇₅Ge₀.₂₅"], "about": "Plane-wave PAW DFT, with waves that fade out about a cutoff of 510 eV and end at 561, the one k-point (¼, ¼, ¼) and 0.01 eV of Gaussian smearing. A learned potential proposed each route, and r²SCAN and HSE06 each relaxed its ends and its elastic band, unless a member's note says otherwise. The other hybrids are single points on HSE06's path, and the other functionals on r²SCAN's. Each member has its own lowest route, so the partner atoms can differ, as well as what the series changes. A route has a start and an end. Each is this route's own local minimum, with the reactants or the products side by side, and their lowest form can lie well under it. A site alone was relaxed once from the clean stack's structure, with no search for lower forms. Against 10 measured activation energies of H₂'s reaction with dangling bonds and of the H's loss, with zero-point terms, HSE06 was 0.35 eV off on average (16% of their size). That missed our marks, but beat predicting no change between like cases. The others' mean misses were: HISS 0.36 eV (17%), r²SCAN 0.39 eV (18%). At the Si and Ge of a channel, its barriers counted from H₂ in the gas were on average 0.33 eV too low (21%), and its energies to free an H atom 0.48 eV too high (18%). Some of the measured barriers count from H₂ dissolved in the oxide, which could move that first error by 0.1 eV (6%) either way. Those are all in Si, SiGe, SiC or SiO₂, and no other material's, passivant's or step's energy was checked. On SiO₂ on strained Si₀.₇₅Ge₀.₂₅(001): The disorder of so small a cell leaves a built-in field of about 0.5 V/nm in the film, in HSE06, which shifts its levels with depth. The alloy's order has two planes of pure Si and two of half Ge in turn, which a trend with depth will follow. The three planes beside interface 2 have no Ge."}], "members": [{"member": "0%: a dangling bond on Si, backed by two Si and one O, with Si", "note": "In HSE06 and r²SCAN the end's H₂ is stretched, so it is bound to the site and not free.", "HSE06": 0.38, "HISS": 0.45, "r²SCAN": 0.43}, {"member": "25%: a dangling bond on Si, backed by two Si and one O, with Si₀.₇₅Ge₀.₂₅", "note": "In HSE06 and r²SCAN the end's H₂ is stretched, so it is bound to the site and not free.", "HSE06": 0.37, "HISS": 0.45, "r²SCAN": 0.43}], "agreement": {"margin": 0.05, "all methods": {"on_each_member's_sign": {"agree": 2, "disagree": 0}, "on_each_pair's_order": {"agree": 0, "disagree": 0, "too_close_to_tell": 1}}, "HISS against HSE06": {"on_each_member's_sign": {"agree": 2, "disagree": 0}, "on_each_pair's_order": {"agree": 0, "disagree": 0, "too_close_to_tell": 1}, "mean_difference": 0.075, "mean_absolute_difference_as_percent_of_the_mean_size": 20.0, "mean_absolute_difference_in_changes_between_members_as_percent_of_their_mean_size": null}, "r²SCAN against HSE06": {"on_each_member's_sign": {"agree": 2, "disagree": 0}, "on_each_pair's_order": {"agree": 0, "disagree": 0, "too_close_to_tell": 1}, "mean_difference": 0.055, "mean_absolute_difference_as_percent_of_the_mean_size": 14.7, "mean_absolute_difference_in_changes_between_members_as_percent_of_their_mean_size": null}}}]}